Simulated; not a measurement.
{"formula": "PbZrO4", "space_group": "I4_1/a", "property": "dielectric response", "method": {"name": "r²SCAN perturbation theory, at 0 K", "program": "dft", "known_error": "In our tests of r²SCAN on salts of Pb or Bi, without spin–orbit coupling, no electronic permittivity under 10 was compared with a measurement."}, "notes": ["The indices and the reflectance, at normal incidence, hold well below the gap and above the vibrations, and the polarisability is by Clausius and Mossotti's relation. A single permittivity is a mean over directions, and the single index and the reflectance follow from the mean electronic permittivity. The principal indices are listed lowest first, and the birefringence is their spread.", "Tensors have x along a and y in the plane of a and b, and a Born tensor is that of the atom at its site's listed position, with a row for each direction of the field.", "The listed frequencies are harmonic, at Γ and transverse, with each degenerate set given once. Stability away from Γ wasn't calculated.", "The remaining notes are on the crystal's structure and ground state.", "The gap in r²SCAN is typically 20 to 30% too narrow, by our tests."], "caution": "Some of these results are doubtful; see the notes after them.", "structure": {"origin_choice": 2, "cell": {"a": 5.209, "c": 10.763}, "sites": [["Pb", "4a", 0, 0.25, 0.125], ["Zr", "4b", 0, 0.25, 0.625], ["O", "16f", 0.2166, 0.0267, 0.7816]], "relaxed_in": "r²SCAN", "starting_structure": "a calculated one from the Open Quantum Materials Database"}, "values": {"static_permittivity": null, "electronic_permittivity": 6.04, "ionic_permittivity": null, "refractive_index": 2.46, "principal_refractive_indices": [2.309, 2.528, 2.528], "birefringence": 0.219, "reflectance_below_the_gap": 0.178, "electronic_polarisability_Å3_per_formula_unit": 10.9, "static_permittivity_tensor": null, "electronic_permittivity_tensor": [[6.39, 0, 0], [0, 6.39, 0], [0, 0, 5.33]], "born_charges_e": [{"site": "Pb", "mean": 4.59, "tensor": [[4.69, -0.16, 0], [0.16, 4.69, 0], [0, 0, 4.4]]}, {"site": "Zr", "mean": 5.58, "tensor": [[5.85, 0.12, 0], [-0.12, 5.85, 0], [0, 0, 5.03]]}, {"site": "O", "mean": -2.54, "tensor": [[-2.66, -0.61, -0.48], [-0.63, -2.61, 0.02], [-0.3, 0.22, -2.36]]}], "infrared_active_frequencies_cm-1": [13, 47, 217, 234, 354, 394, 518, 570], "permittivity_that_each_adds": null, "other_optical_frequencies_cm-1": [73, 111, 182, 211, 211, 239, 267, 294, 310, 434, 511, 570, 608, 639, 653, 659], "highest_polar_longitudinal_frequency_cm-1": 657}, "ground_state": {"method": "r²SCAN", "program": "dft", "energy_above_hull_meV_per_atom": 47, "magnetic_order": "none"}, "notes_on_the_results": {"notes": ["The static permittivity is too unsure to count as a result. A polar vibration, at 13 cm⁻¹, is too near zero to tell whether the crystal would distort, since for such a vibration a real frequency under 24 cm⁻¹ can't be told from an imaginary one. As calculated, the static permittivity would be 172 in the plane of a and b and 412 along c, with a mean of 252. The polar vibrations' mean frequency, weighted by what each adds and taken over inverse squares, is only roughly 18 cm⁻¹.", "The lowest optical vibration's kinetic energy is 41% O, 33% Pb and 27% Zr, and the highest one's 98% O.", "The structure's symmetry forbids piezoelectricity."]}, "run_times": {"this_property": ["r²SCAN DFPT Γ-point phonons, permittivity and Born charges with their ground state (12 atoms, 5×5×5 k-mesh, further k-points of its own for the field's response): 4 s on one H100 GPU.", "r²SCAN DFPT Γ-point phonons with their ground state (12 atoms, 432 k-points): 5 s on one H100 GPU.", "Together these used 9 s of an H100."]}}